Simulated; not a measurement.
{"formula": "Cs2RbNpF8", "space_group": "I-4m2", "property": "Bader charges", "method": {"name": "r²SCAN+U (U = 1 eV on Np), with Bader's analysis of the density", "program": "our DFT code", "known_error": "In our tests on over 100 crystals, our DFT code's and VASP's mean charges of an element differed by 0.01 e in the median, and by about 0.3 e at most, in perchlorates, where our DFT code's match a calculation with all the electrons."}, "notes": ["A Bader charge is not an oxidation state: in a salt it's usually smaller, and in an alloy it also counts how the atoms share the space.", "Our own script averages the atoms' charges, and gives any maximum of the density on a bond between two like atoms of a non-metal or metalloid to those atoms.", "The values leave out spin–orbit coupling.", "The remaining notes are on the crystal's structure and ground state.", "The ground state's moments on neptunium are the spins alone, without the orbital moments that spin–orbit coupling brings. The real moments on neptunium, and their order, may be quite different, or they may vanish.", "With spin–orbit coupling a gap in r²SCAN+U is usually too narrow, so it needn't be nearer the real one than the gap without.", "r²SCAN+U can choose the wrong magnetic order, or give one to a crystal that really has none."], "caution": "The crystal's structure or ground state is in some doubt; see the notes after the results.", "values": {"mean_charges_e": {"Cs": 0.94, "Rb": 0.92, "Np": 3.08, "F": -0.73}, "mean_basin_volumes_Å3": {"Cs": 34.9, "Rb": 26.8, "Np": 14.2, "F": 15.7}}, "structure": {"cell": {"a": 6.429, "c": 12.238}, "sites": [["Cs", "2a", 0, 0, 0], ["Cs", "2c", 0, 0.5, 0.25], ["Rb", "2b", 0, 0, 0.5], ["Np", "2d", 0, 0.5, 0.75], ["F", "16j", 0.1941, 0.3009, 0.6462]], "relaxed_in": "r²SCAN+U (U = 1 eV on Np)", "starting_structure": "a calculated one from the Alexandria database"}, "ground_state": {"method": "r²SCAN+U", "program": "our DFT code", "energy_above_hull_meV_per_atom": 0, "magnetic_order": "ferromagnetic", "kind_of_order_is_decided_in_this_method": false}, "notes_on_the_results": {"notes": ["The basins leave out 6% of the cell, where the density is under 0.001 electrons per bohr³.", "The remaining notes are on the crystal's structure and ground state.", "The magnetic order is undecided, since the lowest states are too close to rank with confidence."]}, "run_times": {"this_property": ["Our DFT code, r²SCAN+U single point with Bader charges (12 atoms, 144 k-points, spin-polarised): 87 s on 4 vCPUs (Intel Xeon)."]}}